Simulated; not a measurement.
{"formula": "Ti2Nb5Ru", "space_group": "Pbam", "property": "optical response and colour of a metal", "method": {"name": "r²SCAN", "program": "dft", "known_error": "In our tests on 21 metals, its reflectance near 633 nm missed the measured one by 4 percentage points in the median, but by 19 to 28 in copper, TiN and AuAl₂, and in an earlier test by 38 in VN."}, "notes": ["The spectrum is that of independent particles, without local fields or spin–orbit coupling. The free electrons' damping isn't calculated, but taken as 0.1 eV. The transitions between bands are smeared by 0.1 eV, and their lifetimes, which would smooth peaks and dips, are left out.", "A reflectance is a flat surface's at normal incidence, and the colour is that of its mirror reflection in daylight. They and ε are means over polarisations. The film is free-standing and has that mean ε, and the sunlight is AM1.5G. The sphere is far smaller than the wavelength, and a value for a range is a mean over photon energy.", "The lowest plasmon is taken as the first energy at which ε₁ rises through zero with an ε₂ under 2, or under 5 if that zero is sharp. The strongest peak of energy loss can lie far higher. Over 8 eV ε₁ often grazes zero, so the plasmon can be many eV wide, and another zero could have counted. Its energy hasn't been tested against measurement."], "values": {"unscreened_plasma_energy_of_free_electrons_eV": 5.27, "least_unscreened_plasma_energy_over_polarisations_eV": 4.04, "polarisation_of_plasmon_and_onset": "along c", "lowest_plasmon_eV": 10.72, "interband_onset_eV": null, "reflectance_percent": {"450 nm": 56, "550 nm": 60, "633 nm": 60, "650 nm": 61}, "permittivity_at_633_nm": {"ε1": -4.3, "ε2": 25}, "interband_ε2": {"0.5 eV": 131, "0.75 eV": 59, "1 eV": 41, "1.25 eV": 32, "1.5 eV": 27, "2 eV": 24, "3 eV": 19, "5 eV": 14}, "plasmonic_quality_−ε1/ε2_at_633_nm": 0.18, "colour_CIELAB": {"L*": 82, "a*": -1, "b*": 3, "C*": 3}, "sunlight_absorbed_by_an_opaque_piece_percent": 33, "daylight_through_a_10_nm_film_percent": 18, "width_of_hyperbolic_range_eV": 0.0, "absorption_of_a_small_sphere_in_water_um2_per_um3": {"400 to 700 nm": 12, "700 to 1350 nm": 4.0}, "mean_interband_ε2_from_800_to_2500_nm": 50}, "structure": {"cell": {"a": 6.516, "b": 13.052, "c": 3.204}, "sites": [["Ti", "4g", 0.222, 0.3827, 0], ["Nb", "2b", 0, 0, 0.5], ["Nb", "4g", 0.2413, 0.1238, 0], ["Nb", "4h", 0.0232, 0.7512, 0.5], ["Ru", "2d", 0, 0.5, 0.5]], "relaxed_in": "r²SCAN", "starting_structure": "a calculated one from the Alexandria database"}, "ground_state": {"method": "r²SCAN", "program": "dft", "energy_above_hull_meV_per_atom": 73, "magnetic_order": "none"}, "notes_on_the_results": {"notes": ["The free electrons' plasma energy is 5.27 eV (5.4 along a, 4.0 along b and 6.2 along c). The plasmon is given for light polarised along c, where the crystal conducts best. With the transitions between bands, the lowest plasmon lies at 10.72 eV, where that polarisation's ε₁ rises through zero and ε₂, with the free electrons' part, is 1.1.", "For light polarised along c, the ε₂ of the transitions between bands is already over 1 at 0.3 eV, the lowest energy that is looked at, so no onset is given. A clear window, in which it stays under 1 just above the plasmon, is looked for only where the plasmon lies under 5 eV.", "At 633 nm, depending on the polarisation, it reflects 58% along a, 59% along b and 64% along c, a contrast of 6 points.", "The absorption of a small sphere of it in water has no strong, clear peak between 0.5 and 5 eV, but rises to 33 μm² per μm³ by 5 eV. The sphere's plasmon needs ε₁ near −3.5 and a small ε₂."]}, "run_times": {"this_property": ["r²SCAN single point with independent-particle optics (16 atoms, 252 k-points, 126-point k-mesh for the optics, 273 bands, k·p interpolation between the k-points): 2.6 min on 16 vCPUs (Intel Xeon)."]}}